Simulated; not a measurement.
{"formula": "Y6Sn2BiSe3", "space_group": "C2/m", "property": "plasma frequency and Fermi velocity", "method": {"name": "r²SCAN+rVV10", "program": "The DFT code and BoltzTraP2 26.3.1", "known_error": "In our tests on 28 metals, its plasma frequencies missed the measured ones by 13% in the median and were mostly too high, most of all in the magnets Fe and FeSn, at 1.7 and 2.6 times the measured."}, "notes": ["BoltzTraP2 interpolated the bands from 1453 irreducible k-points. The sums over the Fermi surface are at 300 K, without spin–orbit coupling. The plasma frequency is Drude's, unscreened. All electrons are taken to have one mean free path λ, which isn't calculated. Correlations that make electrons heavier are left out."], "values": {"plasma_frequency_eV": 3.06, "rms_fermi_velocity_1e5_m_per_s": 6.52, "resistivity_times_mean_free_path_1e-16_ohm_m2": 35.1, "lowest_plasma_frequency_eV": 2.91, "highest_plasma_frequency_eV": 3.16, "resistivity_times_mean_free_path_along_best_axis_1e-16_ohm_m2": 32.0, "resistivity_times_mean_free_path_along_worst_axis_1e-16_ohm_m2": 40.3}, "structure": {"cell": {"a": 18.509, "b": 4.254, "c": 8.491, "beta": 102.83}, "sites": [["Y", "4i", 0.1662, 0, 0.5858], ["Y", "4i", 0.1705, 0, 0.085], ["Y", "4i", 0.4991, 0, 0.7401], ["Sn", "4i", 0.3333, 0, 0.6665], ["Bi", "2a", 0, 0, 0], ["Se", "2c", 0, 0, 0.5], ["Se", "4i", 0.335, 0, 0.1661]], "relaxed_in": "r²SCAN+rVV10", "starting_structure": "a calculated one from the Alexandria database"}, "ground_state": {"method": "r²SCAN+rVV10", "program": "dft", "energy_above_hull_meV_per_atom": 32, "magnetic_order": "none"}, "notes_on_the_results": {"notes": ["The plasma frequency is 3.16 eV along b, 3.11 at 22° from the normal to the ab plane and 2.91 along [10−1], with a root mean square of 3.06. On their own k-mesh, these sums have 0.23 states per eV and atom at the Fermi level.", "The resistivity times λ is 32.0 × 10⁻¹⁶ Ω m² along b, 33.9 at 16° from the normal to the ab plane and 40.3 at 16° from a, with a harmonic mean of 35.1."]}, "run_times": {"this_property": ["r²SCAN+rVV10 single point with band energies, 7 runs (12 atoms, 162 k-points): from 13 s (bands at 69 k-points) to 68 s (bands at 1,453 k-points) on 16 vCPUs (AMD EPYC), summing to 3.9 min.", "BoltzTraP2, band interpolation and Boltzmann transport, 4 runs (12 atoms, 5 bands): from 3 s (205 irreducible k-points) to 10 s (1,453 irreducible k-points) on 4 vCPUs (AMD EPYC), summing to 21 s.", "Together these used 64 vCPU-minutes."]}}